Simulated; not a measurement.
{"formula": "Ca2SiSe4", "space_group": "Pnma", "property": "spin–orbit splittings at the band edges", "method": {"name": "r²SCAN with spin–orbit coupling", "program": "dft", "known_error": "In our tests on 11 semiconductors with no atom heavier than tellurium, r²SCAN's split-off energies were typically 5% under the measured ones (in Carrier and Wei, arXiv:cond-mat/0403409), while its gaps are usually too narrow, and its spin splittings have had only one test against measurement (Sakano et al., arXiv:1205.3005)."}, "notes": ["The bands, and so the gap, were made self-consistent with spin–orbit coupling, with no atom moved.", "The crystal has an inversion, which with time reversal keeps every level twofold, so no band's spins are split.", "Coordinates of k are in the reciprocal axes of the conventional cell.", "The remaining notes are on the crystal's structure and ground state.", "The gap in r²SCAN+rVV10 is typically 20 to 30% too narrow, by our tests."], "caution": "The crystal's structure or ground state is in some doubt; see the notes after the results.", "values": {"r²SCAN_gap_without_the_coupling_eV": 2.88, "r²SCAN_gap_with_the_coupling_eV": 2.86, "valence_top_at": "near k = (0, 0, 0.46)", "conduction_bottom_at": "near k = (0, 0, 0.42)", "valence_spin_splitting_meV": 0, "valence_spin_splitting_coefficient_α_eV_Å": 0, "conduction_spin_splitting_meV": 0, "conduction_spin_splitting_coefficient_α_eV_Å": 0}, "structure": {"cell": {"a": 14.038, "b": 8.527, "c": 6.521}, "sites": [["Ca", "4a", 0, 0, 0], ["Ca", "4c", 0.2275, 0.25, 0.4767], ["Si", "4c", 0.4074, 0.25, 0.9005], ["Se", "4c", 0.0586, 0.25, 0.7297], ["Se", "4c", 0.4085, 0.25, 0.2464], ["Se", "8d", 0.1702, 0.5399, 0.2606]], "relaxed_in": "r²SCAN+rVV10", "starting_structure": "a calculated one from the Materials Project"}, "ground_state": {"method": "r²SCAN+rVV10", "program": "dft", "energy_above_hull_meV_per_atom": 8, "magnetic_order": "none"}, "notes_on_the_results": {"notes": ["Without the coupling, neither edge is a threefold level that lies clear of the other bands, so no split-off energy is given.", "The remaining notes are on the crystal's structure and ground state.", "Learned potentials relaxed some other structures of this formula and put them higher, and DFT didn't calculate them, so one may still be lower."]}, "run_times": {"this_property": ["r²SCAN single point (28 atoms, 12 k-points): 21 s on 4 vCPUs (AMD EPYC).", "r²SCAN single point (28 atoms, 48 k-points): 18 s on 16 vCPUs (AMD EPYC).", "r²SCAN single point with band energies, 3 runs (28 atoms, 12 k-points): from 12 s (bands at 12 k-points) to 42 s (bands at 80 k-points) on 16 vCPUs (AMD EPYC), summing to 78 s.", "r²SCAN+SOC single point with band energies (28 atoms, 12 k-points, with a search for the band edges over many further k-points): 40 s on 16 vCPUs (AMD EPYC).", "Together these used 38 vCPU-minutes."]}}